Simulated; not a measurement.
{"formula": "ZnSnP2", "space_group": "I-42d", "property": "the elastic constants, and the bulk, shear and Young's moduli", "method": {"name": "small strains, starting from the crystal as relaxed in r²SCAN", "program": "VASP 6.6.1", "run_in": "r²SCAN", "as_run": ["VASP strained the relaxed crystal, in r²SCAN."], "in_general": "The cell is strained slightly along each independent direction, its atoms are relaxed, and the elastic constants are read from the stresses, in the ground state's own method and magnetic order. The moduli are Hill's means for a dense polycrystal at 0 K. They say how a perfect crystal gives at first, and nothing of when it yields or breaks. Our DFT code, VASP or ABINIT gives the forces and stresses, and our own scripts fit the constants to them. Outside our DFT code they also relax the atoms, and they correct VASP's stress for its cutoff."}, "notes": ["VASP strained the relaxed crystal, in r²SCAN."], "values": {"bulk_modulus_in_GPa": 71, "shear_modulus_in_GPa": 44, "Young's_modulus_in_GPa": 109}, "structure": {"cell": {"a": 5.65, "c": 11.323}, "sites": [["Zn", "4a", 0, 0, 0], ["Sn", "4b", 0, 0, 0.5], ["P", "8d", 0.2284, 0.25, 0.125]], "relaxed_in": "r²SCAN", "starting_structure": "a calculated one from the Materials Project"}, "notes_on_the_results": {"notes": ["Elastic constants in GPa (atoms relaxed under strains of about 1%, x along a and y in the plane of a and b): C₁₁ = 109, C₁₂ = 50.5, C₁₃ = 52.8, C₃₃ = 114, C₄₄ = 57.3, C₆₆ = 56.6.", "A polycrystal, by Hill's mean: bulk modulus 71.4 GPa, shear modulus 43.5 GPa, Young's modulus 109 GPa, Poisson's ratio 0.25."]}, "run_times": {"this_calculation": ["The learned potential PET-OMat, finite-difference Hessian to precondition DFT's relaxation, 4 runs (8 atoms): 10 to 12 s each on 4 vCPUs (AMD EPYC), summing to 44 s.", "VASP, r²SCAN relaxation in a fixed cell for the elastic constants, 4 runs (8 atoms, 5×5×5 k-mesh): from 4.4 min (2 steps) to 9.2 min (3 steps) on 16 vCPUs (AMD EPYC), summing to 27 min.", "Together these used 7.3 vCPU-hours."]}}